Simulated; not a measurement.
{"formula": "BaLa2O4", "space_group": "Cmcm", "property": "electric field gradients and quadrupole couplings", "method": {"name": "r²SCAN", "program": "dft", "known_error": "In our tests on 74 crystals, 83 quadrupole couplings of various elements lay typically 10% from the measured ones, and within 25% four times in five, though small ones can be far off."}, "notes": ["The gradients are for atoms at rest. Vzz is the tensor's principal value of largest size. A coupling is the size of eQVzz/h, for the isotope's tabulated quadrupole moment Q (Stone, IAEA, INDC(NDS)-0833, 2021). A site's number counts its element's sites in the structure's order.", "The remaining notes are on the crystal's structure and ground state.", "The gap in r²SCAN is typically 20 to 30% too narrow, by our tests."], "caution": "Some of these results are doubtful; see the notes after them.", "structure": {"cell": {"a": 3.632, "b": 12.032, "c": 11.789}, "sites": [["Ba", "4c", 0, 0.1131, 0.25], ["La", "8f", 0, 0.3674, 0.0729], ["O", "4a", 0, 0, 0], ["O", "4c", 0, 0.4585, 0.25], ["O", "8f", 0, 0.2628, 0.6053]], "relaxed_in": "r²SCAN", "starting_structure": "a calculated one from the Alexandria database"}, "values": {"sites": {"Ba": {"Vzz_1e21_V_per_m2": 7.85, "asymmetry": 0.56, "isotope": "137Ba", "quadrupole_coupling_size_MHz": 44.8, "highest_NQR_line_MHz": 23.5}, "La": {"Vzz_1e21_V_per_m2": 13.8, "asymmetry": 0.97, "Vzz_axis": "at 72° to its shortest bond (to O)", "isotope": "139La", "quadrupole_coupling_size_MHz": 68.6, "highest_NQR_line_MHz": 13.2}, "O1": {"Vzz_1e21_V_per_m2": 2.19, "asymmetry": 0.58, "isotope": "17O", "quadrupole_coupling_size_MHz": 1.36, "highest_NQR_line_MHz": 0.385}, "O2": {"Vzz_1e21_V_per_m2": -1.4, "asymmetry": 0.21, "isotope": "17O", "quadrupole_coupling_size_MHz": 0.864, "highest_NQR_line_MHz": 0.257}, "O3": {"Vzz_1e21_V_per_m2": 1.23, "asymmetry": 0.95, "isotope": "17O", "quadrupole_coupling_size_MHz": 0.759, "highest_NQR_line_MHz": 0.202}}}, "ground_state": {"method": "r²SCAN", "program": "dft", "energy_above_hull_meV_per_atom": 40, "magnetic_order": "none"}, "notes_on_the_results": {"notes": ["Where the asymmetry is near 1, Vzz's sign and axis say little.", "The remaining notes are on the crystal's structure and ground state.", "The crystal lies 40 meV per atom above another structure of this formula, one from the Materials Project in space group Pnma."]}, "run_times": {"this_property": ["r²SCAN single point with electric field gradients (14 atoms, 180 k-points): 21 s on 4 vCPUs (AMD EPYC)."]}}